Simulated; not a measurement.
{"formula": "LiMnPO4", "space_group": "Cmcm", "property": "magnetic ground state among collinear orders", "method": {"name": "r²SCAN+U (U = 1.7 eV on Mn)", "program": "dft", "known_error": "On oxides and halides with a U in our tests, it told rightly whether a magnet has a net moment or is an antiferromagnet in 158 of 184, missed measured ordered moments by 0.3 μB on average, and gave an order to 10 of 11 that really have none. Its competing phases and elements may have used one too. Put on one zero, their energies agreed within 0.13 meV per atom in nine of ten, but about one magnetic run in fifty ended in another state."}, "notes": ["The moments are spins alone, and a site's is that within a sphere whose radius is about 0.4 of its atom's shortest bond.", "In our tests on oxides of divalent Mn or Ni, the gap in r²SCAN with a U was mostly too narrow, by up to 1.8 eV."], "caution": "Some of these results are doubtful; see the notes after them.", "structure": {"cell": {"a": 5.59, "b": 8.386, "c": 6.227}, "sites": [["Li", "4c", 0, 0.3354, 0.25], ["Mn", "4a", 0, 0, 0], ["P", "4c", 0, 0.6459, 0.25], ["O", "8f", 0, 0.2521, 0.5473], ["O", "8g", 0.2214, 0.5316, 0.25]], "relaxed_in": "r²SCAN+U (U = 1.7 eV on Mn)", "starting_structure": "a calculated one from the Materials Cloud three-dimensional crystals database, as copied in the data set Massive Atomic Diversity"}, "values": {"magnetic_order": "antiferromagnetic", "kind_of_order_is_decided_in_this_method": true, "net_moment_μB_per_formula_unit": 0.0, "site_moments_μB": {"Mn": [4.25, -4.25]}, "list_of_orders": [{"order": "the ground state's order (spins opposed in all of the Mn–Mn pairs at 3.13 Å and none at 5.03 Å)", "energy_meV_per_magnetic_atom": -15.3}, {"order": "spins opposed in all of the Mn–Mn pairs at 3.13 Å and half at 5.03 Å", "energy_meV_per_magnetic_atom": -14.7}, {"order": "spins opposed in all of the Mn–Mn pairs at 3.13 Å and all at 5.03 Å", "energy_meV_per_magnetic_atom": -11.6}, {"order": "spins opposed in half of the Mn–Mn pairs at 3.13 Å and half at 5.03 Å", "energy_meV_per_magnetic_atom": -9.5}, {"order": "parallel spins", "energy_meV_per_magnetic_atom": 0}]}, "ground_state": {"method": "r²SCAN+U", "program": "dft", "energy_above_hull_meV_per_atom": 17}, "notes_on_the_results": {"notes": ["By their coarse meshes of k-points, the list's energies can be several meV off.", "The crystal lies 17 meV per atom above another structure of this formula, a measured one (COD 9011037) in space group Pnma.", "Spins are opposed in all of the Mn–Mn pairs at 3.11 Å. The spins form alternating (001) layers, 3.1 Å apart.", "This is the lowest state found from nine collinear starts. The list's distances and energies, per Mn, are from rougher runs with fewer k-points, on the structure relaxed from parallel spins. With the two compared states relaxed and with the full k-points, this state lies 15.8 meV per Mn below parallel spins. The list leaves out further states, from −7.7 up."]}}